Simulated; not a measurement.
{"formula": "MgF2", "space_group": "P4_2/mnm", "property": "the band gap in the modified Becke–Johnson potential, a semilocal stand-in for a hybrid", "method": {"name": "the mBJ potential, starting from the crystal as relaxed in r²SCAN", "program": "VASP 6.6.1", "run_in": "mBJ", "in_general": "Tran and Blaha's potential (2009) is made for gaps. It is self-consistent on the ground state's structure and magnetic order, without spin–orbit coupling. In our tests against measured gaps, it erred by 0.2 eV without bias for 29 common s–p semiconductors, where r²SCAN was 0.55 too low. mBJ averaged 0.7 too low for wide-gap insulators, 0.4 for empty d shells and 1.3 for copper(I). Open d shells can be far off. VASP gives the potential and its levels, and our own scripts find the band edges.", "caveats": ["The authors of mBJ fitted its two parameters to the measured band gaps of 23 solids, and this crystal may have been among them."]}, "structure": {"cell": {"a": 4.622, "c": 3.047}, "sites": [["Mg", "2a", 0, 0, 0], ["F", "4f", 0.3029, 0.3029, 0]], "relaxed_in": "r²SCAN", "starting_structure": "a measured one from the Crystallography Open Database"}, "values": {"band_gap_in_mBJ_in_eV": 11.4, "excess_of_the_least_direct_gap_over_the_band_gap_in_mBJ_in_eV": 0}, "notes_on_the_results": {"notes": ["Band gap in mBJ, by VASP, on the structure that r²SCAN gave: 11.40 eV, direct, at Γ.", "The potential's strength c, which follows from the cell's mean of |∇ρ|/ρ, is 1.56. Becke and Johnson's own potential has c = 1.", "Band gap in r²SCAN itself, by our DFT code in the ground state: 8.07 eV, direct, at Γ."]}, "run_times": {"this_calculation": ["VASP, mBJ ground state and band-edge search (6 atoms, 128 k-points): 55 s on 16 vCPUs (Intel Xeon)."]}}